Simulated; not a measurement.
{"formula": "Y3Mg3Pt2Ga", "space_group": "P-62m", "property": "optical response and colour of a metal", "method": {"name": "r²SCAN", "program": "dft", "known_error": "In our tests on 21 metals, its reflectance near 633 nm missed the measured one by 4 percentage points in the median, but by 19 to 28 in copper, TiN and AuAl₂, and in an earlier test by 38 in VN."}, "notes": ["The spectrum is that of independent particles, without local fields or spin–orbit coupling. The free electrons' damping isn't calculated, but taken as 0.1 eV. The transitions between bands are smeared by 0.1 eV, and their lifetimes, which would smooth peaks and dips, are left out.", "A reflectance is a flat surface's at normal incidence, and the colour is that of its mirror reflection in daylight. They and ε are means over polarisations. The film is free-standing and has that mean ε, and the sunlight is AM1.5G. The sphere is far smaller than the wavelength, and a value for a range is a mean over photon energy. The dip is the lowest clear local minimum from 390 to 750 nm, and its place is only rough.", "The lowest plasmon is taken as the first energy at which ε₁ rises through zero with an ε₂ under 2, or under 5 if that zero is sharp. The strongest peak of energy loss can lie far higher. Over 8 eV ε₁ often grazes zero, so the plasmon can be many eV wide, and another zero could have counted. Its energy hasn't been tested against measurement."], "structure": {"cell": {"a": 7.397, "c": 4.107}, "sites": [["Y", "3f", 0.4177, 0, 0], ["Mg", "3g", 0.7517, 0, 0.5], ["Pt", "2d", "1/3", "2/3", 0.5], ["Ga", "1a", 0, 0, 0]], "relaxed_in": "r²SCAN", "starting_structure": "a calculated one from the Open Quantum Materials Database"}, "values": {"unscreened_plasma_energy_of_free_electrons_eV": 3.78, "least_unscreened_plasma_energy_over_polarisations_eV": 2.53, "polarisation_of_plasmon_and_onset": "along c", "lowest_plasmon_eV": 13.07, "interband_onset_eV": null, "reflectance_percent": {"450 nm": 55, "550 nm": 59, "633 nm": 58, "650 nm": 60}, "permittivity_at_633_nm": {"ε1": -5.5, "ε2": 19}, "dip_in_reflectance": {"wavelength_nm": 400, "reflectance_percent": 47}, "interband_ε2": {"0.5 eV": 83, "0.75 eV": 45, "1 eV": 26, "1.25 eV": 26, "1.5 eV": 26, "2 eV": 18, "3 eV": 9.4, "5 eV": 6.6}, "plasmonic_quality_−ε1/ε2_at_633_nm": 0.3, "colour_CIELAB": {"L*": 81, "a*": -3, "b*": 4, "C*": 5}, "sunlight_absorbed_by_an_opaque_piece_percent": 38, "daylight_through_a_10_nm_film_percent": 25, "width_of_hyperbolic_range_eV": 0.0, "absorption_of_a_small_sphere_in_water_um2_per_um3": {"400 to 700 nm": 20, "700 to 1350 nm": 5.5}, "mean_interband_ε2_from_800_to_2500_nm": 37}, "ground_state": {"method": "r²SCAN", "program": "dft", "energy_above_hull_meV_per_atom": 58, "magnetic_order": "none"}, "notes_on_the_results": {"notes": ["The free electrons' plasma energy is 3.78 eV (2.5 across c and 5.5 along c). The plasmon is given for light polarised along c, where the crystal conducts best. That polarisation's ε₁ first rises through zero at 3.03 eV, but with an ε₂ of 7.5 that is too damped to count as a plasmon. The lowest zero that is sharp, or has little loss, is the plasmon at 13.07 eV.", "For light polarised along c, the ε₂ of the transitions between bands is already over 1 at 0.3 eV, the lowest energy that is looked at, so no onset is given. A clear window, in which it stays under 1 just above the plasmon, is looked for only where the plasmon lies under 5 eV.", "At 633 nm, depending on the polarisation, it reflects 61% across c and 53% along c, a contrast of 8 points.", "The absorption of a small sphere of it in water has no strong, clear peak between 0.5 and 5 eV, but rises to 73 μm² per μm³ by 5 eV. The sphere's plasmon needs ε₁ near −3.5 and a small ε₂.", "From 3.03 eV to 3.30 eV, ε₁ is negative for one polarisation and positive for another, and that is the widest of several such stretches. But to count as hyperbolic it has to be larger in size than ε₂ in both, and no such range is 0.05 eV wide. Within that stretch it comes nearest at 3.16 eV, where ε is −3.8 + 10i across c and 1.1 + 9.2i along c."]}, "run_times": {"this_property": ["r²SCAN single point with independent-particle optics (9 atoms, 396 k-points, 139 bands, k·p interpolation between the k-points): 57 s on 4 vCPUs (AMD EPYC)."]}}